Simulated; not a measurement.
{"formula": "Y3Fe5O12", "space_group": "Ia-3d", "property": "sound speeds, the Debye temperature, and rough estimates of the thermal conductivity", "method": {"name": "Christoffel's equation for sound, starting from the crystal as relaxed in r²SCAN+rVV10", "program": "dft", "run_in": "r²SCAN+rVV10", "by_quantity": ["Debye temperature, longitudinal speed of sound, transverse speed of sound: r²SCAN+rVV10, from the elastic constants"], "in_general": "The elastic constants, from strained cells in the ground state's own method, give the speeds and the Debye temperature. Cahill's model gives the conductivity of a glass, and Slack's formula a rough one for the crystal, with no scattering calculated and the anharmonicity guessed from Poisson's ratio. In our test on 51 measured crystals, with r²SCAN's elastic constants, Slack's was typically off by a factor of 2.6, either way. The ground state's own program gives the stresses. Our own scripts fit the elastic constants to them, and apply the published formulas."}, "structure": {"cell": {"a": 12.317}, "sites": [["Y", "24c", 0.125, 0, 0.25], ["Fe", "16a", 0, 0, 0], ["Fe", "24d", 0.375, 0, 0.25], ["O", "96h", 0.0274, 0.057, 0.6503]], "relaxed_in": "r²SCAN+rVV10", "starting_structure": "a measured one from the Crystallography Open Database"}, "values": {"longitudinal_sound_speed_of_a_polycrystal_in_km/s": 7.18, "shear_sound_speed_of_a_polycrystal_in_km/s": 3.8, "Debye_mean_of_the_sound_speeds_in_km/s": 4.25, "highest_sound_speed_in_any_direction_in_km/s": 7.22, "lowest_sound_speed_in_any_direction_in_km/s": 3.77, "acoustic_impedance_of_a_polycrystal_in_MRayl": 37.7, "Debye_temperature_from_the_elastic_constants_in_K": 557, "least_lattice_thermal_conductivity_at_300_K_by_Cahill's_model_in_W/(m_K)": 1.27, "lattice_thermal_conductivity_at_300_K_by_Slack's_formula_in_W/(m_K)": 2.5}, "notes_on_the_results": {"notes": ["Sound, from the elastic constants by the DFT code's r²SCAN+rVV10: in a polycrystal 7.18 km/s lengthwise and 3.80 in shear, from a bulk modulus of 170 GPa, a shear modulus of 75.8 GPa and a density of 5.25 g/cm³. Its acoustic impedance is 37.7 MRayl.", "The three waves' speeds in km/s are 7.22, 3.77 and 3.77 along a. Over all directions they range from 3.77 to 7.22.", "Debye temperature: 557 K, from a mean speed of 4.25 km/s, which is over the single crystal's directions and weights the slowest waves most.", "Cahill's model gives 1.27 W/(m K) at 300 K for the conductivity that its lattice would have as a glass, which is roughly the least that it could have.", "Slack's formula gives 2.5 W/(m K) at 300 K, for 80 atoms in the primitive cell and a Grüneisen parameter of 1.81, which is only guessed from Poisson's ratio, 0.31. No scattering of phonons was calculated."]}, "run_times": {"this_calculation": ["r²SCAN+rVV10 relaxation in a fixed cell for the elastic constants, 3 runs (80 atoms, 3×3×3 k-mesh, spin-polarised): from 66 s (1 step) to 15 min (6 steps) on 16 vCPUs, summing to 22 min."]}}